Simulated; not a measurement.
{"series": "Permittivity and gap: anatase TiO₂ with 1 Ca for Ti in 8 formula units, made neutral, in the lowest arrangement found, stress-free", "what_changes": "what makes it neutral", "about": "These values are gathered from the members' own records, and the series may have further members that aren't given here. A pair of members is compared in the methods that have both. The methods disagree on it if two put it in opposite orders, each by more than any stated margin, and it's otherwise too close to tell if one is within that margin. Signs are counted likewise. A percentage is null where the mean size is within the margin. Agreement between methods doesn't show that they're right.", "quantities": [{"quantity": "1000 over the mean static permittivity", "methods_and_checks": ["DFT in VASP at 0 K, in small ordered cells, from structures that the learned potential PET-MAD proposed. Each functional has its own relaxations. A ferroelectric cell's permittivity is that of one frozen domain. So a dopant or strain that makes it more polar can lower it here, and yet raise it at room temperature, by bringing the Curie point nearer. No such permittivity has a check against measurements. Of the checks against measurements that bear on such cells, r²SCAN+rVV10 passed 1 and missed 3, as the members' records say. It missed the check of changes with doping and alloying. A doped cell is one arrangement in one shape of cell, either of which can decide the sign of a change."], "members": [{"member": "1 O vacancy", "note": "The anatase cell is at the edge of what counts as that phase, since in r²SCAN+rVV10 and the LDA its bonds or its shape have changed by more than the search itself allowed. The anatase cell ends in another form in PBEsol than in r²SCAN+rVV10 and the LDA, so their values are for different structures, in which some distances differ by about 1.5 Å or more, even at one volume. Its own record lists a doubt.", "r²SCAN+rVV10": 29.0, "PBEsol": 22.0, "LDA": 31.7}, {"member": "2 F for O", "note": "By formal charges, its ions' shifts give a polarisation in µC/cm² of 0 in r²SCAN+rVV10, 0 in PBEsol and 7.4 in the LDA. The anatase cell ends in another form in the LDA than in r²SCAN+rVV10 and PBEsol, so their values are for different structures, in which some distances differ by about 2.3 Å or more, even at one volume. Its own record lists a doubt.", "r²SCAN+rVV10": 27.6, "PBEsol": 26.1, "LDA": 22.9}, {"member": "2 Ta for Ti", "note": "By formal charges, its ions' shifts give a polarisation in µC/cm² of 9.8 in r²SCAN+rVV10, 9.7 in PBEsol and 9.7 in the LDA. Its own record lists a doubt.", "r²SCAN+rVV10": 27.0, "PBEsol": 25.5, "LDA": 22.7}, {"member": "2 interstitial H", "note": "By formal charges, its ions' shifts give a polarisation in µC/cm² of 7.5 in r²SCAN+rVV10, 7.6 in PBEsol and 8.7 in the LDA. Its own record lists a doubt.", "r²SCAN+rVV10": 29.9, "PBEsol": 28.1, "LDA": 33.4}], "agreement": {"margin": 0.4, "all methods": {"on_each_member's_sign": {"agree": 4, "disagree": 0}, "on_each_pair's_order": {"agree": 3, "disagree": 2, "too_close_to_tell": 1}}, "PBEsol against r²SCAN+rVV10": {"on_each_member's_sign": {"agree": 4, "disagree": 0}, "on_each_pair's_order": {"agree": 4, "disagree": 2}, "mean_difference": -2.95, "mean_absolute_difference_as_percent_of_the_mean_size": 10.4, "mean_absolute_difference_in_changes_between_members_as_percent_of_their_mean_size": 166.3}, "LDA against r²SCAN+rVV10": {"on_each_member's_sign": {"agree": 4, "disagree": 0}, "on_each_pair's_order": {"agree": 5, "disagree": 0, "too_close_to_tell": 1}, "mean_difference": -0.7, "mean_absolute_difference_as_percent_of_the_mean_size": 13.4, "mean_absolute_difference_in_changes_between_members_as_percent_of_their_mean_size": 312.9}}}, {"quantity": "the permittivity between fields of ±1 MV/cm along the most polarisable axis", "methods_and_checks": ["DFT in VASP at 0 K, in small ordered cells, from structures that the learned potential PET-MAD proposed. Each functional has its own relaxations. Of the checks against measurements that bear on such cells, r²SCAN+rVV10 passed none and missed 1, as the members' records say. A doped cell is one arrangement in one shape of cell, either of which can decide the sign of a change."], "members": [{"member": "1 O vacancy", "note": "The anatase cell is at the edge of what counts as that phase, since in r²SCAN+rVV10 and the LDA its bonds or its shape have changed by more than the search itself allowed. The anatase cell ends in another form in PBEsol than in r²SCAN+rVV10 and the LDA, so their values are for different structures, in which some distances differ by about 1.5 Å or more, even at one volume. Its own record lists a doubt.", "r²SCAN+rVV10": 38.7, "PBEsol": 65.4, "LDA": 33.0}, {"member": "2 F for O", "note": "The anatase cell ends in another form in the LDA than in r²SCAN+rVV10 and PBEsol, so their values are for different structures, in which some distances differ by about 2.3 Å or more, even at one volume. Its own record lists a doubt.", "r²SCAN+rVV10": 43.8, "PBEsol": 46.4, "LDA": 67.0}, {"member": "2 Ta for Ti", "note": "Its own record lists a doubt.", "r²SCAN+rVV10": 82.5, "PBEsol": 93.4, "LDA": 67.8}, {"member": "2 interstitial H", "note": "Its own record lists a doubt.", "r²SCAN+rVV10": 41.8, "PBEsol": 44.8, "LDA": 34.4}], "agreement": {"margin": 2.0, "all methods": {"on_each_member's_sign": {"agree": 4, "disagree": 0}, "on_each_pair's_order": {"agree": 2, "disagree": 2, "too_close_to_tell": 2}}, "PBEsol against r²SCAN+rVV10": {"on_each_member's_sign": {"agree": 4, "disagree": 0}, "on_each_pair's_order": {"agree": 3, "disagree": 2, "too_close_to_tell": 1}, "mean_difference": 10.8, "mean_absolute_difference_as_percent_of_the_mean_size": 20.9, "mean_absolute_difference_in_changes_between_members_as_percent_of_their_mean_size": 60.1}, "LDA against r²SCAN+rVV10": {"on_each_member's_sign": {"agree": 4, "disagree": 0}, "on_each_pair's_order": {"agree": 3, "disagree": 0, "too_close_to_tell": 3}, "mean_difference": -1.15, "mean_absolute_difference_as_percent_of_the_mean_size": 24.7, "mean_absolute_difference_in_changes_between_members_as_percent_of_their_mean_size": 86.5}}}, {"quantity": "the gap, in eV", "methods_and_checks": ["DFT in VASP at 0 K, in small ordered cells, from structures that the learned potential PET-MAD proposed. Each functional has its own relaxations, but for the hybrids and any G₀W₀, which are on the r²SCAN+rVV10 structures. Of the checks against measurements that bear on such cells, HSE06 passed 1 and missed none, as the members' records say. A doped cell is one arrangement in one shape of cell, either of which can decide the sign of a change."], "members": [{"member": "1 O vacancy", "note": "The anatase cell is at the edge of what counts as that phase, since in r²SCAN+rVV10 and the LDA its bonds or its shape have changed by more than the search itself allowed. The anatase cell ends in another form in PBEsol than in r²SCAN+rVV10 and the LDA, so their values are for different structures, in which some distances differ by about 1.5 Å or more, even at one volume. Its own record lists a doubt.", "r²SCAN+rVV10": 2.98, "PBEsol": 2.36, "LDA": 2.52, "HSE06": 4.19, "dielectric-dependent hybrid": 4.11}, {"member": "2 F for O", "note": "The anatase cell ends in another form in the LDA than in r²SCAN+rVV10 and PBEsol, so their values are for different structures, in which some distances differ by about 2.3 Å or more, even at one volume. Its own record lists a doubt.", "r²SCAN+rVV10": 2.52, "PBEsol": 2.13, "LDA": 2.09, "HSE06": 3.7, "dielectric-dependent hybrid": 3.81}, {"member": "2 Ta for Ti", "note": "Its own record lists a doubt.", "r²SCAN+rVV10": 2.51, "PBEsol": 2.12, "LDA": 2.07, "HSE06": 3.64, "dielectric-dependent hybrid": 3.74}, {"member": "2 interstitial H", "note": "Its own record lists a doubt.", "r²SCAN+rVV10": 2.64, "PBEsol": 2.25, "LDA": 2.3, "HSE06": 3.82, "dielectric-dependent hybrid": 3.86}], "agreement": {"margin": 0.02, "all methods": {"on_each_member's_sign": {"agree": 4, "disagree": 0}, "on_each_pair's_order": {"agree": 5, "disagree": 0, "too_close_to_tell": 1}}, "PBEsol against r²SCAN+rVV10": {"on_each_member's_sign": {"agree": 4, "disagree": 0}, "on_each_pair's_order": {"agree": 5, "disagree": 0, "too_close_to_tell": 1}, "mean_difference": -0.448, "mean_absolute_difference_as_percent_of_the_mean_size": 16.8, "mean_absolute_difference_in_changes_between_members_as_percent_of_their_mean_size": 45.1}, "LDA against r²SCAN+rVV10": {"on_each_member's_sign": {"agree": 4, "disagree": 0}, "on_each_pair's_order": {"agree": 5, "disagree": 0, "too_close_to_tell": 1}, "mean_difference": -0.418, "mean_absolute_difference_as_percent_of_the_mean_size": 15.7, "mean_absolute_difference_in_changes_between_members_as_percent_of_their_mean_size": 24.2}, "HSE06 against r²SCAN+rVV10": {"on_each_member's_sign": {"agree": 4, "disagree": 0}, "on_each_pair's_order": {"agree": 5, "disagree": 0, "too_close_to_tell": 1}, "mean_difference": 1.18, "mean_absolute_difference_as_percent_of_the_mean_size": 44.1, "mean_absolute_difference_in_changes_between_members_as_percent_of_their_mean_size": 15.7}, "dielectric-dependent hybrid against r²SCAN+rVV10": {"on_each_member's_sign": {"agree": 4, "disagree": 0}, "on_each_pair's_order": {"agree": 5, "disagree": 0, "too_close_to_tell": 1}, "mean_difference": 1.22, "mean_absolute_difference_as_percent_of_the_mean_size": 45.7, "mean_absolute_difference_in_changes_between_members_as_percent_of_their_mean_size": 32.0}}}]}